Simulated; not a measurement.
{"formula": "Ba7Nb(BO3)6", "space_group": "R-3", "property": "lattice thermal conductivity", "of": {"temperature_K": 600}, "method": {"name": "the phonons' Boltzmann equation with three-phonon, four-phonon and isotope scattering but none by spins, and wave-like tunnelling between branches, on forces from r²SCAN", "program": "The DFT code, phono3py 4.13 and FourPhonon 1.3, with our own scripts for the force constants", "known_error": "In our tests near 300 K, some in PBEsol, crystals that were too anharmonic for this method or had imaginary modes came out at 0.3 to 4 times the measured value."}, "notes": ["The crystal is taken as perfectly ordered, and any mixing of its elements on one kind of site, as in a solid solution, would usually lower the conductivity, and greatly if their masses differ widely.", "The forces are those of the ferromagnetic state that was calculated, at 0 K. Heat that the spins carry is left out, and so is their scattering of phonons. That scattering would lower the lattice's part, above all where the spins are disordered. In our test at 300 K, MnF₂, MnO and MnTe, and NiO and Fe₂O₃ with a U, came out at 0.7 to 1.4 times their measured conductivities, but Cr₂O₃ at 3.4 times.", "An element's sites are numbered in the order in which the structure lists them.", "Wavevectors q are in the reciprocal axes of the conventional cell.", "The remaining notes are on the crystal's structure and ground state.", "r²SCAN can choose the wrong magnetic order, or give one to a crystal that really has none."], "caution": "Some of these results are doubtful; see the notes after them.", "values": {"conductivity_W_per_m_K": null}, "structure": {"cell": {"a": 13.136, "c": 9.599}, "sites": [["Ba", "3a", 0, 0, 0], ["Ba", "18f", 0.0384, 0.4677, 0.3057], ["Nb", "3b", 0, 0, 0.5], ["B", "18f", 0.0582, 0.1936, 0.2513], ["O", "18f", -0.0043, 0.7468, 0.7949], ["O", "18f", 0.0377, 0.1502, 0.3899], ["O", "18f", 0.0417, 0.8656, 0.1717]], "relaxed_in": "r²SCAN", "starting_structure": "a guess, made by putting other elements into another crystal's structure, and relaxing or resizing it with learned potentials"}, "ground_state": {"method": "r²SCAN", "program": "dft", "energy_above_hull_meV_per_atom": 9, "magnetic_order": "ferromagnetic", "kind_of_order_is_decided_in_this_method": false}, "notes_on_the_results": {"notes": ["The conductivity isn't settled, since at 600 K the calculated widths of its phonons are on average 8.6% of their frequencies, and we trust this perturbation theory only up to 8%. The fitted force constants give no imaginary phonon.", "The solution itself came to 0.79 W/(m K), as a mean over directions. That and the figures below may be far off, and count as no values. In our tests, crystals that were too anharmonic mostly came out at 0.4 to 0.9 times their measured conductivities, but CuI at 4 times. The force constants were fitted to the forces in 48 randomly displaced supercells, with Born charges found by perturbation theory with PBEsol+U, on the crystal as relaxed in that, with a U of 3.5 eV on Nb.", "By direction, the solution came to 0.75 W/(m K) in the plane of a and b, and 0.88 along c.", "The heat capacity is 2.42 MJ/(m³ K). In displacements as large as classical thermal motion's, the cubic forces are 21% of the harmonic ones. The strongest bonds set that figure, which says little of a loosely held atom. Over all the modes, most of which carry little heat, the phonons' widths are on average 8.6% of their frequencies. Four-phonon collisions make 22% of the scattering of those that carry the heat.", "Half of the heat is carried by phonons below 38 cm⁻¹, and nine tenths below 214, in a spectrum that reaches 1346 and whose widest gap runs from 939 to 1107. Half is carried by free paths of over 4.7 nm, in modes that hold 0.49% of the heat capacity. Half is carried by phonons that are faster than 1.9 km/s, and half by those that live longer than 2.5 ps. These medians follow whichever modes still carry the heat, so more scattering can raise them.", "By frequency, in steps of 50 cm⁻¹ from zero, the shares of the heat are 68, 16, 4, 2, 1, 3 and 2%, with 4% above 350. By branch, counted from the lowest at each wavevector, the first 6 carry 28, 26, 14, 1, 2 and 1%, and the other 90 together 28%.", "These are the 8 modes with the largest shares of the heat on this mesh of 135 wavevectors, each with its number of equivalent wavevectors, its frequency, speed and lifetime, and their joint share: branch 2 at q = (1/3, 0, 0), ×6, 24 cm⁻¹, 2.3 km/s, 5.6 ps, 7.3%; branch 3 at q = (1/3, 0, 0), ×6, 39 cm⁻¹, 3.2 km/s, 2.8 ps, 7.3%; branch 1 at q = (1/3, 0, 0), ×6, 22 cm⁻¹, 2.2 km/s, 4.9 ps, 5.9%; branch 1 at q = (1/3, 0, 1/5), ×6, 27 cm⁻¹, 2.1 km/s, 5.8 ps, 5.3%; branch 2 at q = (0, 1/3, 1/5), ×6, 28 cm⁻¹, 2.2 km/s, 5.5 ps, 5.2%; branch 3 at q = (0, 0, 1/5), ×2, 35 cm⁻¹, 4.5 km/s, 4.3 ps, 5.0%; branch 1 at q = (0, 1/3, 1/5), ×6, 26 cm⁻¹, 2.0 km/s, 5.5 ps, 4.5%; branch 1 at q = (0, 0, 1/5), ×2, 16 cm⁻¹, 2.2 km/s, 9.0 ps, 2.6%. The modes nearest Γ also stand for the longer waves that the mesh misses, so their shares, and those of the lowest frequencies, depend on the mesh. The four-phonon rates are sampled at random, so the lifetime and share of a mode that is scattered mostly that way can be far off.", "It would be 12% higher without four-phonon scattering, the same with one isotope of each element, and the same by relaxation times. Tunnelling between modes gives 61% of it, or 0.49 W/(m K), which is left out of the shares of the heat above. Our own correction for the longest sound waves, which phono3py's mesh samples poorly, gives 7% of the conductivity. In grains of 100 nm, whose walls scatter every phonon, it is 0.77 W/(m K), or 97% as much. That includes 0.49 W/(m K) of tunnelling, which was calculated again with the walls' scattering added to the modes' widths. Of the heat in those grains, tunnelling aside, half is carried below 39 cm⁻¹ and nine tenths below 249, and the lowest three branches carry 66%. With tunnelling, the conductivity within such a grain is 0.73 W/(m K) along a, 0.73 along b and 0.85 along c. Tunnelling isn't calculated again for the mean values without four-phonon scattering and with one isotope of each element, but is held at 0.49 W/(m K).", "By the fitted force constants, the lowest optical mode at Γ is 59 cm⁻¹, moving the atoms mostly perpendicular to c, with 87% of its kinetic energy on Ba (87% on Ba2) and 11% on O; and the lowest mode of the waves that double the cell, at q = (1/2, 0, 1/2), is 43 cm⁻¹, with 74% of its kinetic energy on Ba (74% on Ba2) and 15% on O. A mode can be low because its atoms are heavy, so these shares needn't show which atom is held most loosely.", "At 600 K its phonons are strongly damped. Heat then also shifts their frequencies, which is left out, and can change the value by a third or more.", "A separate calculation of its harmonic spectrum, by frozen waves, found no imaginary mode at its own wavevectors.", "The remaining notes are on the crystal's structure and ground state.", "The magnetic order is undecided, since the lowest states are too close to rank with confidence. The spins lie 8.2 Å or more apart and hardly couple, so they would be paramagnetic at all but the lowest temperatures.", "Without a U, the gap in r²SCAN of a compound with moments on an open d shell can be several times too narrow."]}, "run_times": {"this_property": ["Drawing of randomly displaced supercells: 3 s on 4 vCPUs (AMD EPYC).", "r²SCAN single point, 52 runs (spin-polarised): from 28 s (96 atoms, 4 k-points) to 5.9 min (160 atoms, 12 k-points) on 16 vCPUs, summing to 89 min.", "PBEsol+U single point, 2 runs (32 atoms, 3×3×3 k-mesh, spin-polarised): 19 to 23 s each on 4 vCPUs (AMD EPYC).", "PBEsol+U single point (32 atoms, 100 k-points, spin-polarised): 30 s on 16 vCPUs (AMD EPYC).", "PBEsol+U search for the lowest filling of the orbitals (32 atoms, 2×2×2 k-mesh, spin-polarised, light settings): 8.9 min on 4 vCPUs (AMD EPYC).", "PBEsol+U relaxation (32 atoms, 3×3×3 k-mesh, spin-polarised, 7 steps): 20 s on 16 vCPUs (AMD EPYC).", "PBEsol+U single point with band energies, 2 runs (32 atoms, 100 k-points, spin-polarised): 27 s (bands at 28 k-points) and 32 s (bands at 48 k-points) on 16 vCPUs (AMD EPYC).", "PBEsol+U DFPT permittivity and Born charges with their ground state (32 atoms, 28 k-points, further k-points of its own for the field's response, spin-polarised): 88 s on 16 vCPUs (AMD EPYC).", "phono3py and FourPhonon, phonon Boltzmann transport with three-phonon scattering and randomly sampled four-phonon processes, after a fit of force constants to given forces (32 atoms, 135 three-phonon q-points): 5.7 min on 16 vCPUs (AMD EPYC).", "Together these used 27 vCPU-hours."]}}